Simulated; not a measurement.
{"material": "amorphous Si₆₆Ca₃₄ oxynitride with 55% N", "family": "silicate glasses and oxynitrides", "design": {"base": "Si", "second": "Ca", "second_percent": 34, "third": null, "third_percent": 0, "fourth": null, "fourth_percent": 0, "nitrogen": 55}, "nominal_atomic_percent": {"Ca": 14.77, "N": 31.11, "O": 25.45, "Si": 28.67}, "method": "One cell of this glass, which learned potentials quenched from the melt and DFT then relaxed. One cell's values scatter about the glass's. Springs kept the hot anions from pairing. So fast a quench leaves more disorder than a real glass has, and the composition may really crystallise or unmix. VASP then calculated the cells in r²SCAN+rVV10 at one k-point, without spin. A cell counts as relaxed if no force is over 0.15 eV/Å. A learned potential proposes how the ions follow a strain or a field, and directions in which it slides are pinned. That can leave one cell's modulus a fifth too high. The moduli are Voigt's averages, an upper bound. Neighbours are counted within 1.32 times the cation's usual distance to its three nearest anions, and their means are over the cations. The mean bond length averages each kind of bond's median. The formation energy is from the elements' crystals and molecules, whose runs had their own cutoff and k-meshes, with no correction. The electrons' responses are plain r²SCAN's. The spectrum is of independent electrons on a finer mesh, with the empty bands raised by HSE06's shift. Tauc's line is fitted where α is 30,000 to 200,000 per cm, and no gap is given where it ends well below the cells' lowest transitions. The index is at 633 nm, from ε∞ in a finite field, with that spectrum's dispersion.", "check_against_measurements": {"summary": "Against measurements on dense films and bulk glasses of oxides and oxynitrides, this method's mean error, and its root-mean-square error in a change, were: density 1% low and 5% (45 cases); Young's modulus 18% low and 21% (29 cases); index 1% high and 3% (34 cases); dielectric constant κ 3% low and 37% (76 cases); Tauc gap 13% low and 23% (31 cases, and 1 with no value). Over amorphous materials of all sorts, they were 1% high and 2% for 50 bond lengths, and 1% high and 13% for 53 coordination numbers. No formation energy or thermal conductivity was compared.", "properties": {"density": {"bar": "met", "least_change_taken_as_resolved": "12%"}, "Young's modulus": {"bar": "missed, with an error in a change of 21% (23% among films), against a bar of 11% and 64% for predicting no change", "least_change_taken_as_resolved": "26%"}, "refractive index": {"bar": "missed, with an error in a change of 4.1% among films, against a bar of 3.5% and 19% for predicting no change", "least_change_taken_as_resolved": "7%"}, "dielectric constant κ": {"bar": "missed, with an error in a change of 37% (45% among films), against a bar of 15% and 90% for predicting no change", "least_change_taken_as_resolved": "45%"}, "Tauc gap": {"bar": "missed, with an error in a change of 23%, against a bar of 9% and 39% for predicting no change", "least_change_taken_as_resolved": "26%"}, "mean bond length": {"bar": "missed, with an error in a change of 2.7% among films, against a bar of 2% and 22% for predicting no change", "least_change_taken_as_resolved": "4%"}, "mean coordination number": {"bar": "missed, with an error in a change of 13% (15% among films), against a bar of 10% and 69% for predicting no change", "least_change_taken_as_resolved": "17%"}}}, "atoms_in_the_cell": {"Ca": 14, "N": 30, "O": 25, "Si": 28}, "density_g_per_cm3": 3.044, "youngs_modulus_gpa": 140.514, "mean_coordination": 4.905, "mean_bond_length_angstrom": 2.057, "formation_energy_ev_per_atom": -2.068, "bulk_modulus_gpa": 104.523, "shear_modulus_gpa": 55.063, "failures": [], "structure_from_the_learned_potential": {"cubic_cell_side_angstrom": 10.573, "positions_angstrom": {"Ca": [[9.898, 0.491, 8.204], [2.63, 4.795, 5.59], [7.682, 6.778, 8.56], [4.915, 7.797, 10.437], [8.017, 6.181, 4.402], [5.415, 7.763, 6.139], [5.671, 3.109, 3.13], [9.119, 3.913, 7.702], [10.251, 4.24, 2.682], [6.658, 0.941, 8.154], [3.171, 10.377, 7.089], [7.845, 9.62, 0.008], [2.862, 10.295, 3.002], [6.613, 4.75, 0.693]], "N": [[6.595, 9.846, 6.372], [1.801, 7.502, 3.397], [1.131, 8.26, 8.959], [4.953, 5.308, 2.576], [7.147, 1.212, 4.162], [6.299, 7.567, 3.792], [0.402, 8.335, 5.309], [0.833, 3.296, 7.69], [7.213, 2.197, 1.449], [9.867, 6.394, 7.698], [5.874, 5.604, 7.01], [0.994, 0.536, 6.571], [1.326, 2.938, 4.875], [10.343, 5.976, 4.719], [3.954, 7.244, 8.266], [1.868, 6.778, 6.516], [2.054, 8.932, 1.033], [1.066, 1.768, 2.246], [3.567, 4.343, 8.34], [5.69, 9.889, 9.819], [1.522, 5.75, 9.143], [9.571, 7.687, 2.539], [3.127, 2.193, 6.739], [9.898, 2.8, 0.543], [7.47, 3.915, 5.231], [3.552, 1.814, 3.685], [1.969, 2.924, 10.266], [4.319, 8.086, 2.307], [4.424, 1.841, 9.263], [4.704, 3.761, 5.156]], "O": [[3.738, 0.99, 0.842], [7.437, 7.414, 0.574], [7.814, 3.691, 9.678], [0.396, 0.011, 4.019], [8.341, 9.164, 8.341], [4.228, 3.686, 0.872], [5.8, 2.997, 7.404], [3.002, 10.1, 9.35], [7.84, 7.542, 6.302], [8.575, 1.928, 6.605], [2.314, 4.144, 2.694], [3.122, 9.112, 5.335], [6.777, 9.949, 2.099], [8.443, 5.365, 1.939], [0.708, 0.366, 10.268], [5.169, 10.028, 3.945], [9.216, 10.0, 6.056], [9.09, 0.396, 2.26], [9.439, 2.337, 3.942], [5.01, 1.055, 5.853], [2.814, 6.186, 1.152], [5.668, 5.835, 9.639], [9.727, 6.699, 10.451], [3.834, 6.702, 4.72], [8.311, 1.111, 9.677]], "Si": [[6.023, 4.155, 6.143], [0.088, 7.419, 3.747], [7.515, 0.879, 2.462], [4.744, 5.706, 8.3], [2.303, 7.052, 8.203], [4.029, 2.235, 5.252], [0.13, 6.769, 9.162], [2.392, 7.72, 5.055], [4.233, 2.843, 7.902], [6.117, 0.171, 5.079], [0.725, 1.951, 0.467], [8.037, 9.075, 6.725], [0.106, 6.763, 6.223], [10.262, 1.143, 3.107], [8.324, 2.451, 0.069], [3.526, 4.871, 1.825], [1.383, 2.233, 6.442], [4.376, 0.234, 10.007], [1.838, 4.079, 8.847], [8.799, 6.85, 1.322], [2.1, 2.619, 3.43], [1.646, 9.494, 10.119], [3.555, 2.447, 0.051], [4.873, 6.752, 3.391], [8.179, 2.369, 5.09], [0.192, 10.023, 5.55], [5.776, 8.912, 2.925], [2.626, 7.673, 1.9]]}}, "structure_relaxed_by_dft": {"cubic_cell_side_angstrom": 10.575, "positions_angstrom": {"Ca": [[9.903, 0.502, 8.211], [2.64, 4.79, 5.586], [7.681, 6.787, 8.562], [4.91, 7.794, 10.444], [8.01, 6.176, 4.416], [5.398, 7.78, 6.133], [5.68, 3.121, 3.13], [9.113, 3.915, 7.699], [10.237, 4.236, 2.688], [6.656, 0.942, 8.174], [3.19, 10.397, 7.085], [7.853, 9.631, 0.021], [2.875, 10.296, 2.998], [6.619, 4.769, 0.682]], "N": [[6.598, 9.85, 6.379], [1.801, 7.527, 3.395], [1.127, 8.255, 8.965], [4.957, 5.307, 2.57], [7.155, 1.21, 4.168], [6.295, 7.565, 3.806], [0.422, 8.333, 5.317], [0.831, 3.298, 7.687], [7.216, 2.2, 1.448], [9.863, 6.39, 7.702], [5.874, 5.612, 6.999], [1.0, 0.536, 6.572], [1.325, 2.943, 4.871], [10.332, 5.989, 4.714], [3.951, 7.242, 8.266], [1.867, 6.759, 6.517], [2.079, 8.943, 1.022], [1.073, 1.758, 2.246], [3.569, 4.343, 8.337], [5.689, 9.886, 9.819], [1.511, 5.749, 9.146], [9.576, 7.708, 2.527], [3.13, 2.202, 6.732], [9.899, 2.802, 0.558], [7.487, 3.915, 5.238], [3.562, 1.817, 3.684], [1.967, 2.92, 10.26], [4.319, 8.092, 2.311], [4.427, 1.837, 9.262], [4.723, 3.762, 5.148]], "O": [[3.728, 0.981, 0.84], [7.423, 7.42, 0.58], [7.818, 3.701, 9.683], [0.396, 0.0, 4.017], [8.347, 9.178, 8.351], [4.232, 3.683, 0.865], [5.809, 3.001, 7.404], [2.99, 10.106, 9.333], [7.841, 7.545, 6.312], [8.582, 1.923, 6.609], [2.316, 4.14, 2.685], [3.134, 9.102, 5.364], [6.778, 9.952, 2.103], [8.435, 5.371, 1.951], [0.698, 0.362, 10.273], [5.17, 10.026, 3.956], [9.223, 9.988, 6.054], [9.091, 0.392, 2.256], [9.447, 2.326, 3.946], [5.012, 1.056, 5.859], [2.828, 6.191, 1.146], [5.671, 5.844, 9.63], [9.706, 6.694, 10.45], [3.828, 6.693, 4.718], [8.316, 1.118, 9.683]], "Si": [[6.034, 4.157, 6.145], [0.086, 7.428, 3.741], [7.515, 0.882, 2.462], [4.746, 5.706, 8.291], [2.299, 7.047, 8.198], [4.037, 2.239, 5.25], [0.121, 6.767, 9.166], [2.373, 7.722, 5.064], [4.239, 2.842, 7.9], [6.12, 0.172, 5.085], [0.724, 1.951, 0.47], [8.04, 9.081, 6.733], [0.102, 6.757, 6.228], [10.27, 1.136, 3.1], [8.327, 2.461, 0.076], [3.528, 4.868, 1.82], [1.388, 2.235, 6.442], [4.367, 0.228, 10.006], [1.834, 4.08, 8.848], [8.792, 6.858, 1.327], [2.101, 2.614, 3.428], [1.643, 9.493, 10.113], [3.553, 2.443, 0.044], [4.871, 6.751, 3.393], [8.187, 2.364, 5.09], [0.199, 10.024, 5.552], [5.776, 8.909, 2.933], [2.628, 7.678, 1.898]]}}, "run_times": ["melt and quench on the learned potential PET-MAD-S 1.6 (with VASP's single points, to correct its pressure), 6 runs (97 to 103 atoms): 5,312 to 5,981 s each on 4 vCPUs (AMD EPYC).", "r²SCAN+rVV10 relaxation in VASP, 6 runs (97 to 103 atoms): 256 to 690 s each on 16 vCPUs (AMD EPYC, Intel Xeon).", "r²SCAN response to a field in VASP, 4 runs (97 to 103 atoms): 845 to 1,074 s each on 16 vCPUs (AMD EPYC, Intel Xeon).", "r²SCAN+rVV10 force constants in VASP, 4 runs (97 to 103 atoms): 319 to 634 s each on 16 vCPUs (AMD EPYC, Intel Xeon).", "r²SCAN+rVV10 elastic constants in VASP, 6 runs (97 to 103 atoms): 473 to 803 s each on 16 vCPUs (AMD EPYC, Intel Xeon).", "HSE06 levels in VASP, 4 runs (97 to 103 atoms): 116 to 198 s each on 16 vCPUs (AMD EPYC).", "r²SCAN optical spectrum in VASP, 4 runs (97 to 103 atoms): 417 to 674 s each on 16 vCPUs (AMD EPYC, Intel Xeon)."]}